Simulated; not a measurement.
{"formula": "Sc4TiCu5", "space_group": "P4/mmm", "property": "orbital make-up of the electronic states", "method": {"name": "r²SCAN, with Löwdin's projections of the states", "program": "our DFT code", "known_error": "In our tests on 61 crystals, our DFT code and VASP agreed within 0.05 eV on a centre and 1 point on a share nine times in ten, but another choice of orbitals often changes a share by 10 to 60% of itself, and typically moves a centre by 0.1 eV, or by 0.3 for an early metal's d and 0.7 for a metal's p."}, "notes": ["Our DFT code projects the states on free atoms' orbitals, made orthogonal by Löwdin's method, and our own script averages over energy, so counts and shares are approximate.", "A shell's centre is the mean energy of the middle 80% of its filled states, over all its element's atoms, and its marks are the means around their 10% and 90% points. Its count includes its share of the bonds, so a formally empty shell has one too.", "Energies are from the Fermi level, and states are counted down to −12 eV, or −17 for Sc 3d and Ti 3d. A shell may have gaps between its marks, so its centre is a mean and needn't be a level. Weight in a distant band can pull a mark far out, and the centre too.", "Densities of states are of both spins, and are converged to about 5%, except beside narrow peaks and in dips. Those at the Fermi level are averaged over about 0.1 eV, so beside a steep edge they take in its tail.", "The rest of the states lies in shells that aren't named, such as most elements' outer s, or in no orbital, as between the atoms. Most metals' empty p shells aren't projected on, so their neighbours' counts and shares take in part of that weight.", "The d shell of Sc is wide enough to take in part of the neighbours' states, so its weight in the filled states and at the Fermi level can be too high.", "The remaining notes are on the crystal's structure and ground state.", "r²SCAN can give a metal moments that are too large, or that the real one lacks, and can choose the wrong order."], "caution": "The crystal's structure or ground state is in some doubt; see the notes after the results.", "structure": {"cell": {"a": 3.204, "c": 15.989}, "sites": [["Sc", "2g", 0, 0, 0.1928], ["Sc", "2g", 0, 0, 0.3977], ["Ti", "1a", 0, 0, 0], ["Cu", "1d", 0.5, 0.5, 0.5], ["Cu", "2h", 0.5, 0.5, 0.0881], ["Cu", "2h", 0.5, 0.5, 0.2959]], "relaxed_in": "r²SCAN", "starting_structure": "a calculated one from the Alexandria database"}, "values": {"filled_shells": {"Sc 3d": {"electrons_per_atom": 2.0, "centre_eV": -1.91, "lower_mark_eV": -4.2, "upper_mark_eV": -0.2}, "Ti 3d": {"electrons_per_atom": 3.0, "centre_eV": -1.56, "lower_mark_eV": -4.1, "upper_mark_eV": -0.2}, "Cu 3d": {"electrons_per_atom": 9.7, "centre_eV": -3.38, "lower_mark_eV": -3.9, "upper_mark_eV": -2.7}}, "states_at_the_fermi_level_per_eV_per_atom": 0.63, "mean_states_per_eV_per_atom_in_ranges_from_the_fermi_level": {"−1.5 to 0 eV": 0.65, "−0.3 to 0 eV": 0.77, "0 to 0.3 eV": 0.66, "0 to 1.5 eV": 0.88}, "shares_at_the_fermi_level_percent": {"Sc 3d": 46, "Ti 3d": 18, "Cu 3d": 8, "the rest": 28}, "states_at_the_fermi_level_per_eV_per_atom_of_its_element": {"Sc 3d": 0.73, "Ti 3d": 1.12, "Cu 3d": 0.1}}, "ground_state": {"method": "r²SCAN", "program": "our DFT code", "energy_above_hull_meV_per_atom": 24, "magnetic_order": "ferromagnetic", "kind_of_order_is_decided_in_this_method": false}, "notes_on_the_results": {"notes": ["Within 1.5 eV of the Fermi level the density of states, per eV and atom and averaged over about 0.1 eV, is highest (1.66) at +0.70 eV. It stays above half of that from +0.43 to +0.88 eV. Within 1.5 eV of the Fermi level it is lowest (0.31) at the lower end of that range.", "The remaining notes are on the crystal's structure and ground state.", "The magnetic order is undecided, since the lowest states are too close to rank with confidence."]}, "run_times": {"this_property": ["Our DFT code, r²SCAN single point with density of states, 2 runs (10 atoms, 2,000-point k-mesh for the density of states, spin-polarised): 40 s (363 k-points) and 94 s (1,156 k-points) on 16 vCPUs (AMD EPYC)."]}}